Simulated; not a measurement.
{"formula": "Ti3Rh2Au", "space_group": "P4/mmm", "property": "Bader charges", "method": {"name": "r²SCAN, with Bader's analysis of the density", "program": "our DFT code", "known_error": "In our tests on over 100 crystals, our DFT code's and VASP's mean charges of an element differed by 0.01 e in the median, and by about 0.3 e at most, in perchlorates, where our DFT code's match a calculation with all the electrons."}, "notes": ["Sites are numbered by element in the order of the structure's list, and are given only where an element's atoms differ by 0.05 e or more.", "A Bader charge is not an oxidation state: in a salt it's usually smaller, and in an alloy it also counts how the atoms share the space.", "Our own script averages the atoms' charges, and gives any maximum of the density on a bond between two like atoms of a non-metal or metalloid to those atoms.", "Electrons between the atoms, as in an electride, count as an atom's unless the density has a maximum there.", "The values leave out spin–orbit coupling.", "The remaining notes are on the crystal's structure and ground state.", "r²SCAN can give a metal moments that are too large, or that the real one lacks, and can choose the wrong order."], "structure": {"cell": {"a": 2.953, "c": 10.683}, "sites": [["Ti", "1a", 0, 0, 0], ["Ti", "2g", 0, 0, 0.3162], ["Rh", "2h", 0.5, 0.5, 0.149], ["Au", "1d", 0.5, 0.5, 0.5]], "relaxed_in": "r²SCAN", "starting_structure": "a calculated one from the Alexandria database"}, "values": {"mean_charges_e": {"Ti": 1.39, "Rh": -1.45, "Au": -1.27}, "charges_of_unlike_sites_e": {"Ti1": 1.47, "Ti2": 1.35}, "mean_basin_volumes_Å3": {"Ti": 10.1, "Rh": 20.0, "Au": 22.7}}, "ground_state": {"method": "r²SCAN", "program": "our DFT code", "energy_above_hull_meV_per_atom": 32, "magnetic_order": "ferromagnetic"}, "run_times": {"this_property": ["Our DFT code, r²SCAN single point with Bader charges (6 atoms, 1,152 k-points, spin-polarised): 72 s on 4 vCPUs (AMD EPYC)."]}}